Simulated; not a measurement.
{"formula": "Cu5ZnAl2", "space_group": "P4/mmm", "property": "optical response and colour of a metal", "method": {"name": "r²SCAN", "program": "dft", "known_error": "In our tests on 21 metals, its reflectance near 633 nm missed the measured one by 4 percentage points in the median, but by 19 to 28 in copper, TiN and AuAl₂, and in an earlier test by 38 in VN."}, "notes": ["The spectrum is that of independent particles, without local fields or spin–orbit coupling. The free electrons' damping isn't calculated, but taken as 0.1 eV. The transitions between bands are smeared by 0.1 eV, and their lifetimes, which would smooth peaks and dips, are left out.", "A reflectance is a flat surface's at normal incidence, and the colour is that of its mirror reflection in daylight. They and ε are means over polarisations. The film is free-standing and has that mean ε, and the sunlight is AM1.5G. The sphere is far smaller than the wavelength, and a value for a range is a mean over photon energy. The dip is the lowest clear local minimum from 390 to 750 nm, and its place is only rough.", "r²SCAN puts the filled d bands of Cu too high, so any transitions from them begin too low, in a true metal by some tenths of an eV.", "The lowest plasmon is taken as the first energy at which ε₁ rises through zero with an ε₂ under 2, or under 5 if that zero is sharp. The strongest peak of energy loss can lie far higher."], "values": {"unscreened_plasma_energy_of_free_electrons_eV": 8.71, "least_unscreened_plasma_energy_over_polarisations_eV": 8.65, "polarisation_of_plasmon_and_onset": "none, as they are those of the mean ε", "lowest_plasmon_eV": 2.08, "interband_onset_eV": null, "width_of_clear_window_above_plasmon_eV": 0.0, "reflectance_percent": {"450 nm": 52, "550 nm": 37, "633 nm": 70, "650 nm": 80}, "permittivity_at_633_nm": {"ε1": -4.7, "ε2": 2.7}, "dip_in_reflectance": {"wavelength_nm": 590, "reflectance_percent": 26}, "interband_ε2": {"0.5 eV": 19, "0.75 eV": 4.4, "1 eV": 1.8, "1.25 eV": 1.0, "1.5 eV": 0.8, "2 eV": 2.1, "3 eV": 16, "5 eV": 6.1}, "plasmonic_quality_−ε1/ε2_at_633_nm": 1.8, "colour_CIELAB": {"L*": 69, "a*": 13, "b*": -13, "C*": 18}, "sunlight_absorbed_by_an_opaque_piece_percent": 24, "daylight_through_a_10_nm_film_percent": 46, "width_of_hyperbolic_range_eV": 0.0, "absorption_of_a_small_sphere_in_water_um2_per_um3": {"400 to 700 nm": 21, "700 to 1350 nm": 1.2}, "mean_interband_ε2_from_800_to_2500_nm": 3.6}, "structure": {"cell": {"a": 4.133, "c": 5.787}, "sites": [["Cu", "1a", 0, 0, 0], ["Cu", "4i", 0, 0.5, 0.2473], ["Zn", "1d", 0.5, 0.5, 0.5], ["Al", "1b", 0, 0, 0.5], ["Al", "1c", 0.5, 0.5, 0]], "relaxed_in": "r²SCAN", "starting_structure": "a calculated one from the Open Quantum Materials Database"}, "ground_state": {"method": "r²SCAN", "program": "dft", "energy_above_hull_meV_per_atom": 26, "magnetic_order": "none"}, "notes_on_the_results": {"notes": ["The free electrons' plasma energy is 8.71 eV (8.7 across c and 8.6 along c). With the transitions between bands, the lowest plasmon lies at 2.08 eV, where the mean ε₁ rises through zero and ε₂, with the free electrons' part, is 4.2. With such a loss a zero counts only if its width is under a fifth of its energy, and this one's width is 0.22 eV, which depends on the assumed damping. By axis, the lowest plasmons are: none under 8 eV (a zero at 2.08 eV is too damped) across c and 2.08 eV along c.", "Up to 8 eV, the mean ε₂ of the transitions between bands has a local peak of 17 at 2.8 eV. It is already over 1 at 0.3 eV, the lowest energy that is looked at, so no onset is given. But it falls under 1 higher up. Counting only energies below 5 eV, it stays there longest from 1.25 eV, and that stretch ends at 1.67 eV. It is over 1 at the plasmon, so no clear window, in which it would stay under 1, opens there.", "At 633 nm, by axis, ε is −4.5 + 3.3i across c and −5.2 + 1.4i along c. Depending on the polarisation, it reflects 63% across c and 83% along c, a contrast of 20 points.", "Between 0.5 and 5 eV, a small sphere of it in water absorbs with its most prominent peak at 2.00 eV, where its cross-section for each volume is 85 μm² per μm³ and ε is −3.5 + 1.5i for the polarisation that absorbs most. The sphere's plasmon needs ε₁ near −3.5 and a small ε₂.", "From 2.66 eV to 2.73 eV, ε₁ is negative for one polarisation and positive for another. But to count as hyperbolic it has to be larger in size than ε₂ in both, and no such range is 0.05 eV wide. Within that stretch it comes nearest at 2.70 eV, where ε is −0.44 + 17i across c and 0.57 + 18i along c."]}, "run_times": {"this_property": ["r²SCAN single point with independent-particle optics (8 atoms, 576 k-points, 91 bands, k·p interpolation between the k-points): 77 s on 4 vCPUs (AMD EPYC)."]}}